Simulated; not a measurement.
{"formula": "Ba3BP3O12", "space_group": "Ibca", "property": "relaxed structure and formation energy", "method": {"name": "r²SCAN", "program": "dft", "known_error": "On oxides and halides in our tests, it missed measured formation enthalpies by 0.07 eV per atom and volumes by 1% on average. Its competing phases and elements may have used any of our builds. Put on one zero, their energies agreed within 0.13 meV per atom in nine of ten, but about one magnetic run in fifty ended in another state."}, "notes": ["A learned potential took the relaxation's first steps, and DFT finished it. No distortion of lower symmetry was looked for, except any that an order of spins or orbitals brings, so the crystal may be unstable against one.", "The hull is built from a list of measured and predicted phases of these elements, in the same method. Most of those were relaxed by a learned potential and then loosely by DFT, which in a few left the potential's cell as it was.", "A label such as Ba1 counts that element's sites, in the structure's order.", "Our list of phases has no other structure of this formula, so none was compared.", "The gap in r²SCAN is typically 20 to 30% too narrow, by our tests."], "values": {"formation_energy_eV_per_atom": -2.968, "energy_above_hull_meV_per_atom": 3, "cohesive_energy_eV_per_atom": 5.94, "band_gap_eV": 5.8, "gap_is_direct": false, "least_direct_gap_eV": 5.81, "density_g_per_cm3": 4.15, "volume_Å3_per_atom": 14.92, "magnetic_order": "none", "dimensions_of_bonding": 3, "is_polar": false, "nearest_neighbours_Å": {"B–O": 1.45, "P–O": 1.51, "Ba–O": 2.65}, "neighbours": {"Ba1": "8 O at 2.65 to 2.93 Å [2 more O at 3.47 Å]", "Ba2": "9 O at 2.70 to 3.33 Å [1 more O at 3.56 Å]", "B": "4 O (2 at 1.45 and 2 at 1.47 Å)", "P1 and P2": "4 O at 1.51 to 1.61 Å", "O1 and O4": "1 B at 1.45 to 1.47 Å, 1 P at 1.57 to 1.61 Å (B–O–P 128 to 131°) and 1 Ba at 2.86 to 2.89 Å", "O2 and O6": "1 P at 1.52 to 1.53 Å and 3 Ba at 2.70 to 3.07 Å", "O3": "1 P at 1.51 Å and 3 Ba (1 at 2.65, 1 at 2.93 and 1 at 3.33 Å)", "O5": "1 P at 1.52 Å and 2 Ba at 2.70 and 2.83 Å"}, "shortest_distances_of_other_pairs_Å": {"Ba–P": 3.41}, "lowest_mixture_of_other_formulas": [{"formula": "Ba2P2O7", "space_group": "Pnma", "share_of_atoms": 0.579, "formation_energy_eV_per_atom": -3.018, "structure_is_from": "the Materials Project"}, {"formula": "BaBPO5", "space_group": "P3_121", "share_of_atoms": 0.421, "formation_energy_eV_per_atom": -2.907, "structure_is_from": "the Materials Project"}], "energy_above_that_mixture_meV_per_atom": 3}, "measured": ["Measured at an unlisted temperature: a = 7.066 Å, b = 14.268 Å and c = 22.159 Å (Zeitschrift für Naturforschung B 50, 1617, 1995; COD 7209480). The relaxed volume is 1.5% larger. In the measured cell, the relaxed fractional coordinates put every atom within 0.03 Å of its measured place.", "Measured: density 4.17 g/cm³ (orthorhombic, calculated from X-ray cell).", "Measured: volume 14.84 Å³/atom (diffraction).", "Measured: volume 14.70 Å³/atom (diffraction)."], "structure": {"cell": {"a": 7.094, "b": 14.318, "c": 22.33}, "sites": [["Ba", "8d", 0.25, 0.0676, 0], ["Ba", "16f", 0.1496, 0.1133, 0.3238], ["B", "8e", 0, 0.25, 0.0833], ["P", "8d", 0.25, 0.3226, 0], ["P", "16f", 0.1624, 0.1231, 0.1597], ["O", "16f", -0.0014, 0.1645, 0.1177], ["O", "16f", 0.0516, 0.0752, 0.2095], ["O", "16f", 0.0982, 0.1175, 0.4719], ["O", "16f", 0.1714, 0.2502, 0.5463], ["O", "16f", 0.2078, 0.2002, 0.8185], ["O", "16f", 0.2284, 0.0516, 0.878]], "relaxed_in": "r²SCAN", "before_relaxation": {"source": "a measured one from the Crystallography Open Database", "space_group": "Ibca", "cell": {"a": 7.066, "b": 14.268, "c": 22.159}, "sites": [["Ba", "8d", 0.25, 0.0692, 0], ["Ba", "16f", 0.1525, 0.1141, 0.324], ["B", "8e", 0, 0.25, 0.0832], ["P", "8d", 0.25, 0.324, 0], ["P", "16f", 0.1644, 0.1226, 0.1596], ["O", "16f", 0.0001, 0.1647, 0.1179], ["O", "16f", 0.0541, 0.074, 0.2092], ["O", "16f", 0.1, 0.1159, 0.4718], ["O", "16f", 0.171, 0.2493, 0.5463], ["O", "16f", 0.2051, 0.1989, 0.8182], ["O", "16f", 0.2269, 0.0517, 0.8786]]}}, "notes_on_the_results": {"notes": ["Through its 8 O, Ba1 shares edges with 6 Ba and 2 P, and corners with 2 B and 4 P. Through its 9 O, Ba2 shares edges with 6 Ba and 3 P, and corners with 2 Ba, 1 B and 3 P. Through its 4 O, B shares corners with 4 Ba and 4 P. Through its 4 O, P1 shares edges with 2 Ba, and corners with 4 Ba and 2 B. Through its 4 O, P2 shares edges with 3 Ba, and corners with 3 Ba and 1 B.", "The formation energy is relative to bcc Ba, α-rhombohedral B, black P (measured enthalpies usually start from red P or else from white P, which lies higher) and O₂ molecules.", "The relaxed crystal is itself among the listed phases, one from the Materials Project, and the Materials Project or the COD lists a sample in its space group.", "No moments survive from a start with parallel spins.", "The band gap is indirect, from the zone-boundary point k = (0, 0, 1) to Γ. At their nearest, the two edges' k-points lie 0.28 Å⁻¹ apart. The least direct gap lies at Γ. Here k is in the reciprocal axes of the conventional cell."]}, "run_times": {"relaxation_and_ground_state": ["The learned potential PET-MAD, first guess at the structure, which DFT may not use (76 atoms): 24 s on 4 vCPUs (Intel Xeon).", "r²SCAN single point, 2 runs (76 atoms): 29 s (12 k-points, spin-polarised) and 32 s (40 k-points) on 16 vCPUs (AMD EPYC).", "r²SCAN relaxation (76 atoms, 12 k-points, 5 steps): 31 s on 16 vCPUs (AMD EPYC).", "r²SCAN single point with band energies, 2 runs (76 atoms, 12 k-points): 26 s (bands at 8 k-points) and 62 s (bands at 27 k-points) on 16 vCPUs (AMD EPYC).", "Together these used 50 vCPU-minutes."]}}